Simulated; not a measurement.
{"formula": "YMnO3", "space_group": "P2_1/m", "property": "band gap", "method": {"name": "HSE06, without phonons or spin–orbit coupling", "program": "dft", "known_error": "In our tests on 44 magnetic insulators of 3d metals, HSE06 missed the measured gap, mostly an edge of absorption, by 0.7 eV on average, and was usually too wide."}, "notes": ["HSE06's band edges were sought on its k-mesh, at points where the ground state's bands lie at or near their edges, and where its own levels pointed to a narrower gap. So a place that symmetry doesn't fix is usually taken from those bands, and is only rough.", "Excitations within a partly filled d shell can absorb light far below this gap.", "Coordinates of k are in the reciprocal axes of the conventional cell.", "The remaining notes are on the crystal's structure and ground state.", "r²SCAN+U can choose the wrong magnetic order, or give one to a crystal that really has none."], "values": {"band_gap_eV": 3.51, "gap_type": "indirect", "valence_top_at": "near k = (0.01, 0.22, 0.49)", "conduction_bottom_at": "zone-boundary point k = (0.5, 0, 0)", "least_direct_gap_eV": 3.67, "least_direct_gap_at": "Γ", "sizes_of_the_largest_moments_within_atomic_spheres_μB": {"Mn": 3.24}}, "measured": ["Measured on YMnO3 (hexagonal, P63cm): optical gap 1.28 eV (single crystal, 298 K, absorption edge).", "Measured on YMnO3 (P63cm): optical gap 1.35 eV (powder, absorption edge).", "Measured on YMnO3 (hexagonal, P63cm): ordered moment 3.24 μB (for Mn, 6 K, neutron powder diffraction).", "Measured on YMnO3 (P63cm): ordered moment 3.3 μB (for Mn, 10 K, neutron powder diffraction).", "Measured on YMnO3 (hexagonal YMnO3 type, P63cm): ordered moment 3.5 μB (for Mn, neutron diffraction)."], "structure": {"cell": {"a": 5.792, "b": 3.716, "c": 6.079, "beta": 103.9}, "sites": [["Y", "2e", 0.0403, 0.25, 0.2543], ["Mn", "2e", 0.4932, 0.25, 0.716], ["O", "2e", 0.1579, 0.25, 0.6443], ["O", "2e", 0.4709, 0.25, 0.333], ["O", "2e", 0.8121, 0.25, 0.8939]], "relaxed_in": "r²SCAN+U (U = 1.7 eV on Mn)", "starting_structure": "a calculated one from the Alexandria database"}, "ground_state": {"method": "r²SCAN+U", "program": "dft", "energy_above_hull_meV_per_atom": 41, "band_gap_eV": 2.12, "magnetic_order": "antiferromagnetic"}, "notes_on_the_results": {"notes": ["The remaining notes are on the crystal's structure and ground state.", "The crystal lies 41 meV per atom above another structure of this formula, a measured one (COD 2011820) in space group P6_3cm."]}, "run_times": {"this_property": ["HSE06 single point with band energies (10 atoms, 54 k-points, bands at 9 k-points, spin-polarised): 18 s on 16 vCPUs (AMD EPYC)."]}}